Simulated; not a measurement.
{"formula": "Tl2Ba(SeO3)2", "space_group": "R-3m", "property": "refractive index and optical absorption", "method": {"name": "r²SCAN+rVV10 by independent particles, moved to HSE06's gap, without excitons, local fields, phonons or spin–orbit coupling", "program": "dft", "known_error": "In our tests on 54 crystals with direct gaps over 1.2 eV, it missed the refractive index measured below the gap by 3% on average, while Abbe numbers were about a quarter too high, and absorption near the edge was often only half the measured."}, "notes": ["Local fields would lower the index and the absorption most for light polarised perpendicular to its layers. In our tests on four layered semiconductors, that index less the one within the layers was 0.2 to 0.6 too high, so a large birefringence may be half the real one, and a small one many times too small or of the wrong sign. If p, d or f levels of Tl form a band edge, spin–orbit coupling mixes them, which can brighten a weak or forbidden transition, though not one that parity forbids.", "The onsets share the error of HSE06's gap. In our tests on 56 compounds of Tl, Pb or Bi, HSE06 without spin–orbit coupling missed the measured gap by 0.5 eV on average, and was usually too wide.", "Coordinates of k are in the reciprocal axes of the conventional cell.", "The remaining notes are on the crystal's structure and ground state.", "The gap in r²SCAN+rVV10 is typically 20 to 30% too narrow, by our tests.", "With spin–orbit coupling a gap in r²SCAN+rVV10 is usually too narrow, so it needn't be nearer the real one than the gap without."], "caution": "Some of these results are doubtful; see the notes after them.", "structure": {"cell": {"a": 6.491, "c": 24.381}, "sites": [["Tl", "6c", 0, 0, 0.2864], ["Ba", "3a", 0, 0, 0], ["Se", "6c", 0, 0, 0.4185], ["O", "18h", 0.134, 0.866, 0.6135]], "relaxed_in": "r²SCAN+rVV10", "starting_structure": "a calculated one from the Alexandria database"}, "values": {"refractive_index_at_long_wavelengths": 1.73, "electronic_permittivity": 2.98, "refractive_index_at_589_nm": 1.76, "refractive_index_at_589_nm_by_polarisation": {"across c": 1.79, "along c": 1.72}, "birefringence_at_long_wavelengths": 0.065, "birefringence_at_589_nm": 0.067, "abbe_number": 27, "onset_of_direct_absorption_at_1_per_μm_eV": 4.86, "onset_above_band_gap_eV": 0.21, "onset_of_direct_absorption_at_10_per_μm_eV": 5.39, "direct_absorption_at_589_nm_per_μm": 0, "efficiency_of_an_ideal_solar_cell_0.5_μm_thick_by_direct_absorption_percent": 0.0}, "ground_state": {"method": "r²SCAN+rVV10", "program": "dft", "energy_above_hull_meV_per_atom": 117, "magnetic_order": "none"}, "notes_on_the_results": {"notes": ["Every transition is moved up by 0.77 eV, which makes the least direct gap 4.83 eV, as in HSE06. The band gap in HSE06 is 4.65 eV, and without phonons nothing is absorbed between the two.", "The transition across r²SCAN+rVV10's least direct gap, at a point near k = (0.5, 0, 0), is weak: its Kane energy 2|p|²/m is 0.09 eV, as a mean over polarisations (0.03 across c and 0.21 along c). The first transition at that point whose mean Kane energy is 1 eV or more lies 0.59 eV higher.", "The polarisations' onsets lie close together: their spread, from where one reaches 1 per μm to where all do, is 0.05 eV.", "Up to 12 eV, the mean ε₂, smoothed by 0.1 eV, has peaks of 2.6 at 5.7 eV, 4.4 at 7.2 eV, 3.5 at 8.8 eV and 2.3 at 10.6 eV.", "Spin–orbit coupling, which is left out, narrows the least direct gap by 0.24 eV, and may move the onsets by as much."]}, "run_times": {"this_property": ["HSE06 single point with band energies (11 atoms, 25 k-points, bands at 4 k-points): 23 s on 16 vCPUs (Intel Xeon).", "r²SCAN+rVV10 single point with independent-particle optics (11 atoms, 108 k-points, 111 bands, k·p interpolation between the k-points): 65 s on 4 vCPUs (Intel Xeon).", "r²SCAN+rVV10 single point with independent-particle optics (11 atoms, 108 k-points, 1 k-point for the optics, 32 empty bands): 31 s on 4 vCPUs (Intel Xeon).", "Together these used 13 vCPU-minutes."]}}